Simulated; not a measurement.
{"formula": "SrMnO2Cl", "space_group": "Cmcm", "property": "refractive index and optical absorption", "method": {"name": "r²SCAN+U by independent particles, moved to HSE06's gap, without excitons, local fields, phonons or spin–orbit coupling", "program": "dft", "known_error": "We have no test on magnets, and in our tests on 54 other crystals with direct gaps over 1.2 eV, it missed the refractive index measured below the gap by 3% on average."}, "notes": ["In a magnet one shift for all transitions is crude, and those within an ion's own shell, which colour many such crystals, are missing.", "The onsets share the error of HSE06's gap. In our tests on 44 magnetic insulators of 3d metals, HSE06 missed the measured gap, mostly an edge of absorption, by 0.7 eV on average, and was usually too wide.", "The remaining notes are on the crystal's structure and ground state.", "In our tests on oxides, the gap in r²SCAN with a U missed measured ones by 0.5 eV on average, and was about as often too wide as too narrow.", "r²SCAN+U can choose the wrong magnetic order, or give one to a crystal that really has none."], "caution": "Some of these results are doubtful; see the notes after them.", "structure": {"cell": {"a": 5.709, "b": 11.847, "c": 5.445}, "sites": [["Sr", "4c", 0, 0.1216, 0.25], ["Mn", "4c", 0, 0.4936, 0.25], ["O", "8e", 0.273, 0, 0], ["Cl", "4c", 0, 0.7414, 0.25]], "relaxed_in": "r²SCAN+U (U = 1.7 eV on Mn)", "starting_structure": "a calculated one from the Alexandria database"}, "values": {"refractive_index_at_long_wavelengths": 1.81, "electronic_permittivity": 3.26, "refractive_index_at_589_nm": 1.84, "refractive_index_at_589_nm_by_polarisation": {"along a": 1.87, "along b": 1.71, "along c": 1.93}, "birefringence_at_long_wavelengths": 0.2, "birefringence_at_589_nm": 0.22, "abbe_number": 35, "onset_of_direct_absorption_at_1_per_μm_eV": 5.03, "onset_above_band_gap_eV": 0.1, "onset_of_direct_absorption_at_10_per_μm_eV": 5.62, "direct_absorption_at_589_nm_per_μm": 0, "efficiency_of_an_ideal_solar_cell_0.5_μm_thick_by_direct_absorption_percent": 0.0}, "ground_state": {"method": "r²SCAN+U", "program": "dft", "energy_above_hull_meV_per_atom": 0, "magnetic_order": "antiferromagnetic"}, "notes_on_the_results": {"notes": ["Every transition is moved up by 1.46 eV, which makes the least direct gap 5.02 eV, as in HSE06. The band gap in HSE06 is 4.93 eV, and without phonons nothing is absorbed between the two.", "The transition across r²SCAN+U's least direct gap is weak: its Kane energy 2|p|²/m is 0.03 eV, as a mean over polarisations (0.02 along a, 0.00 along b and 0.07 along c). Several states lie at each end, and the Kane energy is summed over those at one end. The first transition at that point whose mean Kane energy is 1 eV or more lies 0.92 eV higher.", "Some polarisation reaches 1 per μm at 5.02 eV, and at 5.53 eV all of them do, a spread of 0.51 eV. By axis, it is first reached at 5.29 eV along a, 5.53 eV along b and 5.02 eV along c. In between, the strongest absorption falls back to 0.86 per μm, at 5.22 eV.", "Up to 12 eV, the mean ε₂, smoothed by 0.1 eV, has peaks of 3.3 at 6.3 eV, 2.8 at 6.9 eV, 3.2 at 8.4 eV and 4.7 at 10.1 eV.", "The order of its spins splits polarisations that the given structure makes alike, so the spread of the onsets is unsure, and the birefringence may owe something to that order."]}, "run_times": {"this_property": ["HSE06 single point with band energies (20 atoms, 18 k-points, bands at 7 k-points, spin-polarised): 33 s on 16 vCPUs (AMD EPYC).", "r²SCAN+U single point with independent-particle optics (20 atoms, 120 k-points, 60-point k-mesh for the optics, 201 bands, k·p interpolation between the k-points, spin-polarised): 65 s on 16 vCPUs (AMD EPYC).", "r²SCAN+U single point with independent-particle optics (20 atoms, 120 k-points, 1 k-point for the optics, 80 empty bands, spin-polarised): 29 s on 16 vCPUs (AMD EPYC).", "Together these used 34 vCPU-minutes."]}}